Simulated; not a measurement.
{"formula": "Sr5SnSi2", "space_group": "I4/mcm", "property": "orbital make-up of the electronic states", "method": {"name": "r²SCAN, with Löwdin's projections of the states", "program": "our DFT code", "known_error": "In our tests on 61 crystals, our DFT code and VASP agreed within 0.05 eV on a centre and 1 point on a share nine times in ten, but another choice of orbitals often changes a share by 10 to 60% of itself, and typically moves a centre by 0.1 eV, or by 0.3 for an early metal's d and 0.7 for a metal's p."}, "notes": ["Our DFT code projects the states on free atoms' orbitals, made orthogonal by Löwdin's method, and our own script averages over energy, so counts and shares are approximate.", "A shell's centre is the mean energy of the middle 80% of its filled states, over all its element's atoms, and its marks are the means around their 10% and 90% points. Its count includes its share of the bonds, so a formally empty shell has one too.", "Energies are from the Fermi level, and states are counted down to −17 eV. A shell may have gaps between its marks, so its centre is a mean and needn't be a level. Weight in a distant band can pull a mark far out, and the centre too.", "Densities of states are of both spins, and are converged to about 5%, except beside narrow peaks and in dips. Those at the Fermi level are averaged over about 0.1 eV, so beside a steep edge they take in its tail.", "The rest of the states lies in shells that aren't named, such as most elements' outer s, or in no orbital, as between the atoms. Most metals' empty p shells aren't projected on, so their neighbours' counts and shares take in part of that weight.", "The empty d shell of Sr is projected on for the shares, and not for the counts.", "The d shell of Sr is wide enough to take in part of the neighbours' states, so its weight at the Fermi level can be too high.", "These states are calculated without spin–orbit coupling, which would split Sn 5p."], "caution": "The crystal's structure or ground state is in some doubt; see the notes after the results.", "values": {"filled_shells": {"Sn 5s": {"electrons_per_atom": 1.7, "centre_eV": -6.6, "lower_mark_eV": -6.7, "upper_mark_eV": -5.8}, "Sn 5p": {"electrons_per_atom": 4.4, "centre_eV": -1.11, "lower_mark_eV": -2.1, "upper_mark_eV": -0.5}, "Si 3p": {"electrons_per_atom": 4.1, "centre_eV": -1.4, "lower_mark_eV": -3.3, "upper_mark_eV": -0.3}}, "states_at_the_fermi_level_per_eV_per_atom": 0.15, "mean_states_per_eV_per_atom_in_ranges_from_the_fermi_level": {"−1.5 to 0 eV": 0.84, "−0.3 to 0 eV": 0.7, "0 to 0.3 eV": 0.13, "0 to 1.5 eV": 0.43}, "shares_at_the_fermi_level_percent": {"Sr 4d": 44, "Si 3p": 40, "Sn 5p": 4, "the rest": 13}, "states_at_the_fermi_level_per_eV_per_atom_of_its_element": {"Sr 4d": 0.11, "Sn 5s": 0.002, "Sn 5p": 0.044, "Si 3p": 0.24}}, "structure": {"cell": {"a": 8.24, "c": 16.078}, "sites": [["Sr", "4c", 0, 0, 0], ["Sr", "16l", 0.1797, 0.6797, 0.1352], ["Sn", "4a", 0, 0, 0.25], ["Si", "8h", 0.3927, 0.8927, 0]], "relaxed_in": "r²SCAN", "starting_structure": "a calculated one from the Alexandria database"}, "ground_state": {"method": "r²SCAN", "program": "our DFT code", "energy_above_hull_meV_per_atom": 0, "magnetic_order": "none"}, "notes_on_the_results": {"notes": ["Within 1.5 eV of the Fermi level the density of states, per eV and atom and averaged over about 0.1 eV, is highest (1.25) at −0.30 eV. It stays above half of that from −0.47 to −0.12 eV. Within 1.5 eV of the Fermi level it is lowest (0.12) at +0.10 eV.", "The remaining notes are on the crystal's structure and ground state.", "The ground state's bands, in r²SCAN, touch or overlap only slightly, and that functional can close a real gap."]}, "run_times": {"this_property": ["Our DFT code, r²SCAN single point with density of states, 2 runs (16 atoms, 5×5×5 k-mesh, 9×9×9 k-mesh for the density of states): 35 to 39 s each on 16 vCPUs (AMD EPYC).", "Of these, the runs added for the analysis of the shells (methods run: r²SCAN) used 9.3 vCPU-minutes.", "Of these, the runs added for the analysis of the Fermi level (methods run: r²SCAN) used 10 vCPU-minutes.", "A calculation may also rest on runs that weren't added for it."]}}